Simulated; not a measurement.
{"formula": "MnCr(PO4)2", "space_group": "P2_1/m", "property": "infrared spectrum", "method": {"name": "r²SCAN+U (U = 1.7 eV on Mn and 1 eV on Cr), from the harmonic vibrations at Γ and the Born charges, with those charges from Berry phases, and with the electronic permittivity in HSE06", "program": "dft", "known_error": "In our tests of r²SCAN on 200 measured infrared and Raman lines of 41 crystals, half of the frequencies were within 1.6% and nine in ten within 7%, soft ones worst, but no intensity was compared with a measurement; none of those tests was on a magnet."}, "notes": ["In our tests HSE06's electronic permittivity was 5% below the measured one in MnO, and 7 to 25% below PBEsol+U's in four oxides.", "By symmetry, the optical modes are 22Ag + 14Bg, seen in Raman spectra alone; and 13Au + 20Bu, seen in infrared spectra alone.", "Only a few kinds of bond are examined in naming a mode's motion, so it may also stretch others.", "The lines are at their harmonic, transverse frequencies. Stability away from Γ wasn't calculated. Intensities are areas, averaged over directions and for a mole of the formula as it's written. A relative one has the largest as 100, and is null where symmetry forbids the line. Brackets give the direction of the field that is absorbed. Only the main shares of the kinetic energy are given.", "The remaining notes are on the crystal's structure and ground state.", "In our tests on oxides, the gap in r²SCAN with a U missed measured ones by 0.5 eV on average, and was about as often too wide as too narrow.", "r²SCAN+U can choose the wrong magnetic order, or give one to a crystal that really has none."], "values": {"infrared_active_lines": 33, "strongest_line_cm-1": 1090, "its_intensity_km_per_mol": 2230, "total_intensity_km_per_mol": 11099, "highest_polar_longitudinal_frequency_cm-1": 1239, "lines": [{"frequency_cm-1": 85, "symmetry": "Ag", "relative_intensity": null, "raman_active": true, "kinetic_energy": "O 46%, P 20%, Cr 18%"}, {"frequency_cm-1": 107, "symmetry": "Bg", "relative_intensity": null, "raman_active": true, "kinetic_energy": "O 55%, Cr 21%, Mn 16%"}, {"frequency_cm-1": 147, "symmetry": "Au (∥ b)", "relative_intensity": 0, "raman_active": false, "kinetic_energy": "O 55%, P 30%", "motion": "shifts PO₄ groups"}, {"frequency_cm-1": 159, "symmetry": "Ag", "relative_intensity": null, "raman_active": true, "kinetic_energy": "O 35%, Mn 29%, P 23%"}, {"frequency_cm-1": 160, "symmetry": "Bg", "relative_intensity": null, "raman_active": true, "kinetic_energy": "O 70%"}, {"frequency_cm-1": 180, "symmetry": "Bg", "relative_intensity": null, "raman_active": true, "kinetic_energy": "O 87%", "motion": "turns PO₄ groups"}, {"frequency_cm-1": 183, "symmetry": "Ag", "relative_intensity": null, "raman_active": true, "kinetic_energy": "Mn 37%, O 36%, P 18%"}, {"frequency_cm-1": 188, "symmetry": "Bu (⊥ b)", "relative_intensity": 0, "raman_active": false, "kinetic_energy": "O 48%, P 31%, Mn 17%", "motion": "shifts PO₄ groups"}, {"frequency_cm-1": 200, "symmetry": "Bu (⊥ b)", "relative_intensity": 3, "raman_active": false, "kinetic_energy": "O 45%, Mn 35%, Cr 20%"}, {"frequency_cm-1": 208, "symmetry": "Au (∥ b)", "relative_intensity": 3, "raman_active": false, "kinetic_energy": "O 67%, Mn 26%", "motion": "turns PO₄ groups"}, {"frequency_cm-1": 210, "symmetry": "Ag", "relative_intensity": null, "raman_active": true, "kinetic_energy": "O 50%, Cr 23%, P 16%"}, {"frequency_cm-1": 217, "symmetry": "Bg", "relative_intensity": null, "raman_active": true, "kinetic_energy": "O 50%, P 25%, Mn 16%"}, {"frequency_cm-1": 236, "symmetry": "Au (∥ b)", "relative_intensity": 3, "raman_active": false, "kinetic_energy": "O 94%", "motion": "turns PO₄ groups"}, {"frequency_cm-1": 249, "symmetry": "Bg", "relative_intensity": null, "raman_active": true, "kinetic_energy": "O 59%, Mn 28%"}, {"frequency_cm-1": 249, "symmetry": "Bu (⊥ b)", "relative_intensity": 3, "raman_active": false, "kinetic_energy": "O 45%, Mn 44%"}, {"frequency_cm-1": 254, "symmetry": "Ag", "relative_intensity": null, "raman_active": true, "kinetic_energy": "O 63%, Mn 24%"}, {"frequency_cm-1": 254, "symmetry": "Au (∥ b)", "relative_intensity": 13, "raman_active": false, "kinetic_energy": "O 62%, Mn 24%"}, {"frequency_cm-1": 268, "symmetry": "Bg", "relative_intensity": null, "raman_active": true, "kinetic_energy": "O 75%, Cr 20%"}, {"frequency_cm-1": 282, "symmetry": "Ag", "relative_intensity": null, "raman_active": true, "kinetic_energy": "O 43%, Cr 33%"}, {"frequency_cm-1": 284, "symmetry": "Au (∥ b)", "relative_intensity": 1, "raman_active": false, "kinetic_energy": "O 77%, Cr 18%", "motion": "turns PO₄ groups"}, {"frequency_cm-1": 297, "symmetry": "Bu (⊥ b)", "relative_intensity": 6, "raman_active": false, "kinetic_energy": "Cr 46%, O 37%"}, {"frequency_cm-1": 313, "symmetry": "Bg", "relative_intensity": null, "raman_active": true, "kinetic_energy": "O 60%, Cr 32%"}, {"frequency_cm-1": 315, "symmetry": "Bu (⊥ b)", "relative_intensity": 0, "raman_active": false, "kinetic_energy": "O 53%, P 27%", "motion": "shifts PO₄ groups"}, {"frequency_cm-1": 323, "symmetry": "Ag", "relative_intensity": null, "raman_active": true, "kinetic_energy": "O 54%, Mn 21%"}, {"frequency_cm-1": 325, "symmetry": "Bg", "relative_intensity": null, "raman_active": true, "kinetic_energy": "O 90%", "motion": "turns PO₄ groups"}, {"frequency_cm-1": 329, "symmetry": "Au (∥ b)", "relative_intensity": 7, "raman_active": false, "kinetic_energy": "O 83%, Cr 16%"}, {"frequency_cm-1": 342, "symmetry": "Au (∥ b)", "relative_intensity": 2, "raman_active": false, "kinetic_energy": "O 76%", "motion": "turns PO₄ groups"}, {"frequency_cm-1": 353, "symmetry": "Ag", "relative_intensity": null, "raman_active": true, "kinetic_energy": "O 84%", "motion": "turns PO₄ groups"}, {"frequency_cm-1": 355, "symmetry": "Bu (⊥ b)", "relative_intensity": 0, "raman_active": false, "kinetic_energy": "O 91%", "motion": "turns PO₄ groups"}, {"frequency_cm-1": 386, "symmetry": "Ag", "relative_intensity": null, "raman_active": true, "kinetic_energy": "O 40%, Cr 39%, P 16%"}, {"frequency_cm-1": 391, "symmetry": "Bg", "relative_intensity": null, "raman_active": true, "kinetic_energy": "O 93%", "motion": "bends PO₄ groups"}, {"frequency_cm-1": 401, "symmetry": "Ag", "relative_intensity": null, "raman_active": true, "kinetic_energy": "O 46%, Mn 20%, Cr 18%"}, {"frequency_cm-1": 402, "symmetry": "Bu (⊥ b)", "relative_intensity": 30, "raman_active": false, "kinetic_energy": "Cr 49%, O 42%"}, {"frequency_cm-1": 411, "symmetry": "Au (∥ b)", "relative_intensity": 5, "raman_active": false, "kinetic_energy": "O 90%", "motion": "bends PO₄ groups"}, {"frequency_cm-1": 417, "symmetry": "Bg", "relative_intensity": null, "raman_active": true, "kinetic_energy": "O 90%", "motion": "bends PO₄ groups"}, {"frequency_cm-1": 423, "symmetry": "Bu (⊥ b)", "relative_intensity": 15, "raman_active": false, "kinetic_energy": "O 56%, Mn 29%"}, {"frequency_cm-1": 426, "symmetry": "Au (∥ b)", "relative_intensity": 5, "raman_active": false, "kinetic_energy": "O 90%", "motion": "bends PO₄ groups"}, {"frequency_cm-1": 502, "symmetry": "Au (∥ b)", "relative_intensity": 5, "raman_active": false, "kinetic_energy": "O 66%, P 29%", "motion": "bends PO₄ groups"}, {"frequency_cm-1": 514, "symmetry": "Au (∥ b)", "relative_intensity": 18, "raman_active": false, "kinetic_energy": "O 74%, P 23%", "motion": "bends PO₄ groups"}, {"frequency_cm-1": 518, "symmetry": "Ag", "relative_intensity": null, "raman_active": true, "kinetic_energy": "O 90%", "motion": "bends PO₄ groups"}, {"frequency_cm-1": 531, "symmetry": "Ag", "relative_intensity": null, "raman_active": true, "kinetic_energy": "O 92%", "motion": "bends PO₄ groups"}, {"frequency_cm-1": 535, "symmetry": "Bu (⊥ b)", "relative_intensity": 8, "raman_active": false, "kinetic_energy": "O 87%", "motion": "bends PO₄ groups"}, {"frequency_cm-1": 541, "symmetry": "Bu (⊥ b)", "relative_intensity": 11, "raman_active": false, "kinetic_energy": "O 92%", "motion": "bends PO₄ groups"}, {"frequency_cm-1": 549, "symmetry": "Bg", "relative_intensity": null, "raman_active": true, "kinetic_energy": "O 75%, P 21%", "motion": "bends PO₄ groups"}, {"frequency_cm-1": 559, "symmetry": "Bg", "relative_intensity": null, "raman_active": true, "kinetic_energy": "O 79%, P 19%", "motion": "bends PO₄ groups"}, {"frequency_cm-1": 574, "symmetry": "Bu (⊥ b)", "relative_intensity": 4, "raman_active": false, "kinetic_energy": "O 68%, P 22%", "motion": "bends PO₄ groups"}, {"frequency_cm-1": 582, "symmetry": "Ag", "relative_intensity": null, "raman_active": true, "kinetic_energy": "O 69%, P 22%", "motion": "bends PO₄ groups"}, {"frequency_cm-1": 601, "symmetry": "Bu (⊥ b)", "relative_intensity": 6, "raman_active": false, "kinetic_energy": "O 73%, P 20%", "motion": "bends PO₄ groups"}, {"frequency_cm-1": 604, "symmetry": "Ag", "relative_intensity": null, "raman_active": true, "kinetic_energy": "O 71%, P 19%", "motion": "bends PO₄ groups"}, {"frequency_cm-1": 652, "symmetry": "Bu (⊥ b)", "relative_intensity": 16, "raman_active": false, "kinetic_energy": "O 71%, P 25%", "motion": "bends PO₄ groups"}, {"frequency_cm-1": 661, "symmetry": "Ag", "relative_intensity": null, "raman_active": true, "kinetic_energy": "O 70%, P 26%", "motion": "bends PO₄ groups"}, {"frequency_cm-1": 683, "symmetry": "Bu (⊥ b)", "relative_intensity": 11, "raman_active": false, "kinetic_energy": "O 63%, P 25%", "motion": "bends PO₄ groups"}, {"frequency_cm-1": 694, "symmetry": "Ag", "relative_intensity": null, "raman_active": true, "kinetic_energy": "O 69%, P 23%", "motion": "bends PO₄ groups"}, {"frequency_cm-1": 888, "symmetry": "Au (∥ b)", "relative_intensity": 72, "raman_active": false, "kinetic_energy": "O 62%, P 38%", "motion": "stretches P–O antisymmetrically"}, {"frequency_cm-1": 897, "symmetry": "Bg", "relative_intensity": null, "raman_active": true, "kinetic_energy": "O 59%, P 41%", "motion": "stretches P–O antisymmetrically"}, {"frequency_cm-1": 935, "symmetry": "Au (∥ b)", "relative_intensity": 19, "raman_active": false, "kinetic_energy": "O 61%, P 39%", "motion": "stretches P–O antisymmetrically"}, {"frequency_cm-1": 945, "symmetry": "Bg", "relative_intensity": null, "raman_active": true, "kinetic_energy": "O 58%, P 41%", "motion": "stretches P–O antisymmetrically"}, {"frequency_cm-1": 953, "symmetry": "Bu (⊥ b)", "relative_intensity": 12, "raman_active": false, "kinetic_energy": "O 94%", "motion": "stretches P–O"}, {"frequency_cm-1": 957, "symmetry": "Ag", "relative_intensity": null, "raman_active": true, "kinetic_energy": "O 89%", "motion": "stretches P–O"}, {"frequency_cm-1": 959, "symmetry": "Bu (⊥ b)", "relative_intensity": 2, "raman_active": false, "kinetic_energy": "O 91%", "motion": "stretches P–O"}, {"frequency_cm-1": 972, "symmetry": "Ag", "relative_intensity": null, "raman_active": true, "kinetic_energy": "O 84%", "motion": "stretches P–O"}, {"frequency_cm-1": 1010, "symmetry": "Ag", "relative_intensity": null, "raman_active": true, "kinetic_energy": "O 71%, P 28%", "motion": "stretches P–O antisymmetrically"}, {"frequency_cm-1": 1010, "symmetry": "Bu (⊥ b)", "relative_intensity": 79, "raman_active": false, "kinetic_energy": "O 67%, P 33%", "motion": "stretches P–O antisymmetrically"}, {"frequency_cm-1": 1063, "symmetry": "Ag", "relative_intensity": null, "raman_active": true, "kinetic_energy": "O 69%, P 31%", "motion": "stretches P–O antisymmetrically"}, {"frequency_cm-1": 1090, "symmetry": "Bu (⊥ b)", "relative_intensity": 100, "raman_active": false, "kinetic_energy": "O 65%, P 34%", "motion": "stretches P–O antisymmetrically"}, {"frequency_cm-1": 1090, "symmetry": "Ag", "relative_intensity": null, "raman_active": true, "kinetic_energy": "O 64%, P 36%", "motion": "stretches P–O antisymmetrically"}, {"frequency_cm-1": 1123, "symmetry": "Bu (⊥ b)", "relative_intensity": 36, "raman_active": false, "kinetic_energy": "O 65%, P 35%", "motion": "stretches P–O antisymmetrically"}, {"frequency_cm-1": 1140, "symmetry": "Ag", "relative_intensity": null, "raman_active": true, "kinetic_energy": "O 65%, P 35%", "motion": "stretches P–O antisymmetrically"}, {"frequency_cm-1": 1211, "symmetry": "Bu (⊥ b)", "relative_intensity": 0, "raman_active": false, "kinetic_energy": "O 60%, P 40%", "motion": "stretches P–O antisymmetrically"}]}, "structure": {"cell": {"a": 4.744, "b": 5.758, "c": 9.669, "beta": 91.8}, "sites": [["Mn", "2e", 0.0762, 0.25, 0.224], ["Cr", "2e", 0.4425, 0.25, 0.7262], ["P", "2e", 0.619, 0.25, 0.4101], ["P", "2e", 0.8914, 0.25, 0.9094], ["O", "2e", 0.2029, 0.25, 0.8854], ["O", "2e", 0.2977, 0.25, 0.3839], ["O", "2e", 0.6751, 0.25, 0.5648], ["O", "2e", 0.8378, 0.25, 0.0638], ["O", "4f", 0.2406, 0.5397, 0.6626], ["O", "4f", 0.2703, 0.5454, 0.1651]], "relaxed_in": "r²SCAN+U (U = 1.7 eV on Mn and 1 eV on Cr)", "starting_structure": "a calculated one from the Materials Project"}, "ground_state": {"method": "r²SCAN+U", "program": "dft", "energy_above_hull_meV_per_atom": 26, "magnetic_order": "antiferromagnetic"}, "notes_on_the_results": {"notes": ["The Born charges, as means over directions and each element's atoms, are 3.56 for Mn, 3.46 for Cr, 4.02 for P and −1.88 for O. A line's dipole needn't follow from the mean Born charges, since their principal values run from 3.44 to 5.10 for P and from −3.98 to −0.95 for O."]}, "run_times": {"this_property": ["r²SCAN+U finite-difference Γ-point phonons with their ground state (24 atoms, 80 k-points, spin-polarised): 25 min on 16 vCPUs (AMD EPYC).", "r²SCAN+U single point with Berry-phase polarisation, 45 runs (24 atoms, 224 k-points, spin-polarised): 22 s to 2.5 min each on 16 vCPUs, summing to 53 min.", "HSE06 single point (24 atoms, 36 k-points, spin-polarised): 7.0 min on 16 vCPUs (Intel Xeon).", "HSE06 DFPT permittivity and Born charges with their ground state (24 atoms, 36 k-points, further k-points of its own for the field's response, spin-polarised): 13 min on 32 vCPUs (Intel Xeon).", "Together these used 29 vCPU-hours."]}}